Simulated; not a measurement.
{"film": "amorphous In–Ga–Zn oxide (In:Ga:Zn = 10:1:1)", "defect": "an oxygen vacancy", "method": "Plane-wave PAW DFT in VASP 6.6.1, with the potentials In_d, Ga_d_GW, Zn, O and H, at 450 eV, in a periodic amorphous cell of about 72 metal atoms, made self-consistent at the one k-point (¼, ¼, ¼). Each run begins with a rough one in PBEsol, which in a charged cell gives a BRMIX warning, as it starts from neutral atoms. Every run is a single point at a structure that r²SCAN relaxed in our DFT code, in a cell that a learned potential had quenched. A defect's structure is a minimum from a search about one site. It needn't be the lowest there, nor its charge the stable one. The cell has one defect for about 100 O, and a uniform background cancels any charge. Its O are matched to the perfect film's by the least movement, which also names any vacant site, and a distance from the defect is from the nearest of that site and its H. r²SCAN and LAK are meta-GGAs, and HSE06 is a screened hybrid. A quadrupole coupling, as NMR sees it, is C_Q = eQV_zz/h, where V_zz is the largest principal value in size of the electric field gradient at the nucleus, with the atoms at rest and no spin. η is that tensor's asymmetry, from 0 to 1, and near 1 the sign of C_Q means little. Q is 2.85783 for ²H, −25.58 for ¹⁷O, 772 for ¹¹⁵In, 107 for ⁷¹Ga and 122 for ⁶⁷Zn, in mb (Pyykkö, Mol. Phys. 116, 1328, 2018), the last good to 8%. The cores are frozen, so their polarisation is left out. The atoms described are any H, any hydroxyl's O, the nearest metal to any H on metal and, where electrons are trapped, the nearby metal or pair of metals whose spheres gain most s electrons in r²SCAN. Beside an H, those must also match the metals that hold the electrons in our DFT code. If that leaves no O or no metal, the most changed one is added, which is that within 4 Å whose 1s level the defect moves most, up or down. In, Ga and Zn count as bonded to O within 2.65, 2.35 and 2.5 Å, and to H within 2.45, 2.2 and 2.25, and H to O within 1.3.", "film's_making": "The film is modelled by 7 cubic, periodic and stoichiometric cells of 177 atoms, with no surface and no hydrogen of their own. A learned potential cooled each from a melt, at 30 K/ps from 1,900 to 700 K, at no pressure. Most compositions were cooled more slowly, but those like this one then tend to crystallise. 1 more of this film's cells was dropped for beginning to crystallise. r²SCAN relaxed the cells to zero pressure, though a cube keeps a shear stress of about 1 GPa, and aged them: it put a vacancy (neutral, and +2) or a proton at each O, or a hydride beside each metal atom, relaxed, undid that and relaxed again, and kept any form that was over 0.04 eV lower with no O–O or metal–metal bond. A wider search can still find lower ones. A sputtered or ALD film isn't made so, and its structure may differ.", "known_errors": "Against PySCF's r²SCAN with all electrons in 11 small molecules, the gradients at In, Ga and Zn were on average 10 to 12% too small with the usual potentials, and 2 to 4% with semicore ones, which free the next s and p shells. With either they were about 4% too small at O, and 3% too large at H. In four cells of amorphous InGaZnO₄, semicore potentials raised In's by 10%, Ga's by 9% and Zn's by 4%. No value here is corrected for that. In five defects' cells with the usual potentials, a cutoff of 600 eV or four k-points moved an element's in r²SCAN by under 1% on average. No larger cell was tried, and no second code has repeated a film.", "lab_check": "Against seven measured couplings of Zn, Ga and O in crystalline oxides and hydroxides, r²SCAN's median miss was 20%, which misses our bar of 15%, LAK's 20% and HSE06's 18%. r²SCAN's were 20 to 26% too small at three Ga, 43% at the one Zn, and up to 17% too large at three O. With semicore potentials, which we tried afterwards, its median miss was 18%. We found none at In or H, or in a film.", "series": "Quadrupole couplings: oxygen vacancies in amorphous In–Ga–Zn oxide (In:Ga:Zn = 10:1:1)", "cell": {"name": "cell 4, site 123", "atoms_with_no_defect": "In60 Ga6 Zn6 O105", "side_Å": 13.36, "film's_density_g/cm³": 6.57}, "charge": "0", "metals_about_the_vacant_site_in_the_perfect_film": "In4", "atoms_within_4_Å_of_the_defect_or_described_below,_by_their_numbers_in_this_cell,_xyz_in_Å": "the vacant site: 0.00 0.00 0.00; In 28: -1.65 -1.08 0.04; In 30: -0.83 1.86 0.07; O 124: -1.03 -0.90 -2.02; In 3: 1.18 0.17 2.22; O 92: 1.27 1.97 0.96; O 121: 1.98 -1.51 1.42; In 18: 0.96 -1.53 -2.44; O 106: -1.79 -1.21 2.14; O 75: -0.50 2.35 -2.01; O 110: -0.46 0.99 3.19; Zn 71: -1.37 0.80 -3.00; O 113: -1.21 -3.16 0.37; O 172: 1.59 -2.84 -1.07; O 154: -3.05 1.95 0.34; O 95: 1.93 0.03 -3.40; O 100: -3.80 -1.00 -0.16", "about_this_form": ["In r²SCAN this form's highest filled level lies over the conduction edge or within 0.3 eV of it, so in a larger cell the band may take its electrons."], "nuclei": [{"nucleus": "¹⁷O of atom 124", "is": "the most changed O within 4 Å", "neighbours_(and_how_many_O_each_metal_has)": "Zn at 1.99 Å (4 O), Zn at 2.07 Å (5 O), In at 2.13 Å (4 O), In at 2.16 Å (4 O)", "from_the_defect_Å": 2.43, "in_the_perfect_film": "Zn at 1.98 Å (4 O), Zn at 1.99 Å (5 O), In at 2.13 Å (5 O), In at 2.14 Å (5 O)", "moved_from_there_Å": 0.4, "in_the_perfect_film_in_r²SCAN": {"C_Q_MHz": -1.79, "η": 0.7}, "C_Q_MHz": {"r²SCAN": 1.56, "LAK": 1.46, "HSE06": 1.71}, "η": {"r²SCAN": 0.43, "LAK": 0.39, "HSE06": 0.24}}, {"nucleus": "¹¹⁵In of atom 30", "is": "a metal with a share of the trapped electrons", "neighbours": "O at 2.15, 2.17, 2.24 and 2.28 Å; nearest metal In at 3.05 Å", "from_the_defect_Å": 2.03, "in_the_perfect_film": "O at 2.10, 2.12, 2.15, 2.20 and 2.23 Å; nearest metal In at 3.26 Å", "moved_from_there_Å": 0.24, "s_electrons_gained_in_r²SCAN": 0.11, "in_the_perfect_film_in_r²SCAN": {"C_Q_MHz": -152, "η": 0.61}, "C_Q_MHz": {"r²SCAN": -148, "LAK": -165, "HSE06": -165}, "η": {"r²SCAN": 0.56, "LAK": 0.47, "HSE06": 0.53}}, {"nucleus": "¹¹⁵In of atom 28", "is": "a metal with a share of the trapped electrons", "neighbours": "O at 2.11, 2.15, 2.16 and 2.16 Å; nearest metal In at 3.05 Å", "from_the_defect_Å": 1.97, "in_the_perfect_film": "O at 2.08, 2.11, 2.12, 2.14 and 2.17 Å; nearest metal In at 3.16 Å", "moved_from_there_Å": 0.22, "s_electrons_gained_in_r²SCAN": 0.06, "in_the_perfect_film_in_r²SCAN": {"C_Q_MHz": 189, "η": 0.79}, "C_Q_MHz": {"r²SCAN": -179, "LAK": -173, "HSE06": -190}, "η": {"r²SCAN": 0.63, "LAK": 0.71, "HSE06": 0.68}}], "other_atoms_within_4_Å": {"columns": "the atom (and its neighbours), its distance from the defect in Å, C_Q in MHz in the perfect film in r²SCAN, the same here in r²SCAN, LAK and HSE06, and η here in r²SCAN", "rows": ["In 3 (5 O) 2.52 -340 -361 -358 -383 0.32", "O 92 (In4) 2.53 1.35 -1.92 -1.75 -1.97 0.40", "O 121 (In3) 2.87 5.01 4.86 4.62 4.96 0.65", "In 18 (4 O, was 5 O) 3.04 174 -326 -321 -344 0.57", "O 106 (In3) 3.04 4.52 4.10 3.68 4.24 0.04", "O 75 (In3Zn) 3.14 1.68 2.11 1.92 2.25 0.42", "O 110 (In3) 3.37 4.84 4.79 4.44 5.00 0.38", "Zn 71 (4 O) 3.39 -18.8 14.2 14.7 14.6 0.96", "O 113 (In3Ga) 3.41 2.02 1.90 1.81 2.00 0.87", "O 172 (In3) 3.43 6.56 6.27 5.83 6.55 0.53", "O 154 (In3) 3.64 4.57 4.80 4.35 5.00 0.28", "O 95 (In3Zn) 3.91 -2.71 -2.45 -2.32 -2.56 0.67", "O 100 (In4) 3.93 1.82 -2.06 -1.95 -2.13 0.79"]}, "run_times": ["r²SCAN ground state, with core levels and field gradients, in VASP, 2 runs (176 to 177 atoms): 534 to 661 s each on 16 vCPUs (Intel Xeon).", "LAK ground state, with core levels and field gradients, in VASP (176 atoms): 669 s on 16 vCPUs (Intel Xeon).", "HSE06 ground state, with core levels and field gradients, in VASP (176 atoms): 2,985 s on 16 vCPUs (Intel Xeon)."]}